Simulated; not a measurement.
{"series": "Al(CH3)2Cl* + RuCl4* → Al(CH3)2Cl2* + RuCl3*, on the clean faces of conductors", "what_changes": "the face", "about": "These values are gathered from the members' own records, and the series may have further members that aren't given here. A pair of members is compared in the methods that have both. The methods disagree on it if two put it in opposite orders, each by more than any stated margin, and it's otherwise too close to tell if one is within that margin. Signs are counted likewise. A percentage is null where the mean size is within the margin. Agreement between methods doesn't show that they're right.", "quantities": [{"quantity": "the reaction's energy, in eV", "methods_and_checks": ["Plane-wave PAW DFT. rev-vdW-DF2 made the structures and vibrations, from starts that learned potentials proposed, and r²SCAN+rVV10, optB88-vdW and RPBE are single points on those structures. optB88-vdW is close kin to rev-vdW-DF2, so their agreement shows little, and RPBE has no dispersion, so it binds large fragments too weakly. A star marks what is adsorbed. Each fragment is alone in its cell on a clean face, where a film that grows is crowded and rough. Energies are electronic, with no zero-point energy unless they say so. Against 9 binding energies of H, O and small molecules on Ru, Rh and Ir, derived from measurements, the mean absolute error was 0.33 eV (29% of the mean size) in rev-vdW-DF2, 0.49 (43%) in r²SCAN+rVV10, 0.33 (29%) in optB88-vdW and 0.29 (25%) in RPBE. In rev-vdW-DF2, all of them were too strong. RPBE's error is mostly that of NH₃ and two alkanes, which it binds too weakly or not at all. In rev-vdW-DF2, 7 differences between them of over 0.2 eV (0.61 on average) were 25% off, and 100% had the right sign. So rev-vdW-DF2 missed our pass mark (0.2 eV and 25%, with differences under 50% off and 85% right in sign). Trends between faces are barely tested. No measured case had a halogen, a precursor or a large ligand, or was on Mo or a compound. In all 26 whole reactions that were checked against tabulated enthalpies (of metal halides, carbonyls and RuO₄), all four methods put the way from the gaseous precursor to the film too far uphill, by a mean 1.6 to 1.9 eV a molecule (47% to 57% of the mean size). Their spread doesn't show this error, and how it's shared among the steps is unknown."], "members": [{"member": "RuAl(100)", "note": "RuCl3* is 0.34 eV higher in rev-vdW-DF2 in the lowest pose found with no bond past the usual limit.", "rev-vdW-DF2": -0.1, "r²SCAN+rVV10": 0.03, "optB88-vdW": -0.1, "RPBE": -0.08}, {"member": "RuAl(110)", "note": "Al(CH3)2Cl2* is 0.29 eV higher in rev-vdW-DF2 in the lowest pose found with no bond past the usual limit.", "rev-vdW-DF2": 0.6, "r²SCAN+rVV10": 0.71, "optB88-vdW": 0.72, "RPBE": 0.85}], "agreement": {"margin": 0.05, "all methods but RPBE": {"on_each_member's_sign": {"agree": 1, "disagree": 0, "too_close_to_tell": 1}, "on_each_pair's_order": {"agree": 1, "disagree": 0}}, "all methods": {"on_each_member's_sign": {"agree": 1, "disagree": 0, "too_close_to_tell": 1}, "on_each_pair's_order": {"agree": 1, "disagree": 0}}, "r²SCAN+rVV10 against rev-vdW-DF2": {"on_each_member's_sign": {"agree": 1, "disagree": 0, "too_close_to_tell": 1}, "on_each_pair's_order": {"agree": 1, "disagree": 0}, "mean_difference": 0.12, "mean_absolute_difference_as_percent_of_the_mean_size": 34.3, "mean_absolute_difference_in_changes_between_members_as_percent_of_their_mean_size": 2.9}, "optB88-vdW against rev-vdW-DF2": {"on_each_member's_sign": {"agree": 2, "disagree": 0}, "on_each_pair's_order": {"agree": 1, "disagree": 0}, "mean_difference": 0.06, "mean_absolute_difference_as_percent_of_the_mean_size": 17.1, "mean_absolute_difference_in_changes_between_members_as_percent_of_their_mean_size": 17.1}, "RPBE against rev-vdW-DF2": {"on_each_member's_sign": {"agree": 2, "disagree": 0}, "on_each_pair's_order": {"agree": 1, "disagree": 0}, "mean_difference": 0.135, "mean_absolute_difference_as_percent_of_the_mean_size": 38.6, "mean_absolute_difference_in_changes_between_members_as_percent_of_their_mean_size": 32.9}}}, {"quantity": "the barrier, as the rise from the reactants to the highest of them, the top and the products, in eV", "methods_and_checks": ["Plane-wave PAW DFT. rev-vdW-DF2 made the structures and vibrations, from starts that learned potentials proposed, and r²SCAN+rVV10, optB88-vdW and RPBE are single points on those structures. optB88-vdW is close kin to rev-vdW-DF2, so their agreement shows little, and RPBE has no dispersion, so it binds large fragments too weakly. A star marks what is adsorbed. Each fragment is alone in its cell on a clean face, where a film that grows is crowded and rough. Energies are electronic, with no zero-point energy unless they say so. Against 15 barriers of small molecules on Ru, Rh, Ir and NiAl, derived from measurements (three are those of functionals that match molecular beams, one of them RPBE), the mean absolute error was 0.41 eV (46% of the mean size) in rev-vdW-DF2, 0.50 (55%) in r²SCAN+rVV10, 0.35 (39%) in optB88-vdW and 0.16 (18%) in RPBE. On average rev-vdW-DF2 put the 7 from the gas 0.56 eV (77%) too low, the 5 splittings on the surface 0.29 eV (31%) too low and the 3 recombinations 0.28 eV (22%) too high. In rev-vdW-DF2, 29 differences between them of over 0.2 eV (0.87 on average) were 58% off, and 86% had the right sign. So rev-vdW-DF2 missed our pass mark (0.2 eV and 25%, with differences under 50% off and 85% right in sign). RPBE met it. Trends between faces are barely tested. No measured case had a halogen, a precursor or a large ligand, or was on Mo or a silicide. In all 26 whole reactions that were checked against tabulated enthalpies (of metal halides, carbonyls and RuO₄), all four methods put the way from the gaseous precursor to the film too far uphill, by a mean 1.6 to 1.9 eV a molecule (47% to 57% of the mean size). Their spread doesn't show this error, and how it's shared among the steps is unknown."], "members": [{"member": "RuAl(100)", "note": "Further bonds part past its top. RuCl3* is 0.34 eV higher in rev-vdW-DF2 in the lowest pose found with no bond past the usual limit. ", "rev-vdW-DF2": 0.75, "r²SCAN+rVV10": 0.67, "optB88-vdW": 0.71, "RPBE": 1.13}, {"member": "RuAl(110)", "note": "On the lowest proposed path DFT couldn't converge this step's saddle, so the barrier is only an estimate, which may be too high or too low. Further bonds part past its top. Al(CH3)2Cl2* is 0.29 eV higher in rev-vdW-DF2 in the lowest pose found with no bond past the usual limit. The top has a moment, but r²SCAN+rVV10 would make the whole slab a magnet. So that method ran without spin, and its energy includes rev-vdW-DF2's change with spin, of -0.05 eV. ", "rev-vdW-DF2": 1.47, "r²SCAN+rVV10": 1.48, "optB88-vdW": 1.47, "RPBE": 1.91}], "agreement": {"margin": 0.05, "all methods but RPBE": {"on_each_member's_sign": {"agree": 2, "disagree": 0}, "on_each_pair's_order": {"agree": 1, "disagree": 0}}, "all methods": {"on_each_member's_sign": {"agree": 2, "disagree": 0}, "on_each_pair's_order": {"agree": 1, "disagree": 0}}, "r²SCAN+rVV10 against rev-vdW-DF2": {"on_each_member's_sign": {"agree": 2, "disagree": 0}, "on_each_pair's_order": {"agree": 1, "disagree": 0}, "mean_difference": -0.035, "mean_absolute_difference_as_percent_of_the_mean_size": 4.1, "mean_absolute_difference_in_changes_between_members_as_percent_of_their_mean_size": 12.5}, "optB88-vdW against rev-vdW-DF2": {"on_each_member's_sign": {"agree": 2, "disagree": 0}, "on_each_pair's_order": {"agree": 1, "disagree": 0}, "mean_difference": -0.02, "mean_absolute_difference_as_percent_of_the_mean_size": 1.8, "mean_absolute_difference_in_changes_between_members_as_percent_of_their_mean_size": 5.6}, "RPBE against rev-vdW-DF2": {"on_each_member's_sign": {"agree": 2, "disagree": 0}, "on_each_pair's_order": {"agree": 1, "disagree": 0}, "mean_difference": 0.41, "mean_absolute_difference_as_percent_of_the_mean_size": 36.9, "mean_absolute_difference_in_changes_between_members_as_percent_of_their_mean_size": 8.3}}}]}